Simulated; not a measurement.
{"formula": "Cs2TeI6", "space_group": "Fm-3m", "property": "the gap's shift by zero-point motion and by warming, and its slope", "method": {"name": "the gap with temperature, starting from the crystal as relaxed in r²SCAN+rVV10", "program": "VASP 6.6.1; our DFT code; the learned potential PET-OMAD", "settings": {"functional": "r2SCAN"}, "run_in": "r²SCAN", "in_general": "Second-order perturbation theory (Allen, Heine and Cardona, non-adiabatic) shifts the ground state's band edges by PBEsol's or r²SCAN's harmonic phonons, corrected for long polar waves. Thermal expansion comes from a learned potential, which relaxes the crystal itself, and its effect from the ground state's method. Anharmonicity, spin–orbit coupling and excitons are omitted. PBE's zero-point shifts mostly lie within 25% of measured ones (Miglio and others, 2020), and slopes are usually too gentle. A run that names no functional takes r²SCAN where the tool allows that for the crystal, and otherwise PBEsol. In our tests on 15 crystals, r²SCAN's zero-point shifts were 40% over measured ones at the median. PBEsol's shifts are ABINIT's or Quantum ESPRESSO 7.5's, with our own pseudopotentials. r²SCAN's are VASP's, from displaced supercells. Our scripts join the sums and work out α, the expansion, supercells' force constants and, outside ABINIT, the longest waves."}, "structure": {"cell": {"a": 11.683}, "sites": [["Cs", "8c", 0.25, 0.25, 0.25], ["Te", "4a", 0, 0, 0], ["I", "24e", 0.252, 0, 0]], "relaxed_in": "r²SCAN+rVV10", "starting_structure": "a calculated one from the Materials Project"}, "values": {"zero-point_shift_of_the_gap_with_r²SCAN's_phonons_in_meV": null, "shift_of_the_gap_at_300_K_from_the_static_crystal's_with_r²SCAN's_phonons_in_meV": null, "change_of_the_gap_with_temperature_near_300_K_with_r²SCAN's_phonons_in_meV/K": null, "change_of_the_gap_with_temperature_near_300_K_at_a_fixed_lattice_with_r²SCAN's_phonons_in_meV/K": -0.845, "zero-point_shift_of_the_gap_at_a_fixed_lattice_with_r²SCAN's_phonons_in_meV": -90, "shift_of_the_gap_at_300_K_at_a_fixed_lattice_with_r²SCAN's_phonons_in_meV": -300, "band_gap_at_300_K_with_r²SCAN's_phonons_in_eV": null, "Fröhlich_coupling_α_of_the_more_strongly_coupled_carrier_with_r²SCAN's_phonons": 3.1}, "notes_on_the_results": {"notes": ["The gap with temperature, by the non-adiabatic theory of Allen, Heine and Cardona in VASP, with r²SCAN's electrons and harmonic phonons in the ground state's own cell. Between the ground state's band edges this calculation has a gap of 1.48 eV.", "At a fixed lattice, zero-point motion moves the valence edge (at Γ) by +52 meV and the conduction edge (at L) by −38, and so the gap by −90. At 300 K these are +201, −99 and −300 meV.", "For comparison, the long-range field of polar phonons alone would bind a hole by 36 meV (α = 3.1, with ⟨√m⟩² = 1.2 electron masses), and an electron by 17 meV (α = 1.5, with ⟨√m⟩² = 0.27 electron masses). That is Fröhlich's αħω, with ε∞ = 5.2, ε₀ = 9.0 and a mean polar phonon of 12 meV. The Born charges and ε∞ are by perturbation theory in our DFT code, with r²SCAN.", "The phonons' mean energy is 8 meV. The atoms' root mean square displacements along one axis at 0 and 300 K are, in pm: Te 4.0 and 13.7; I 5.4 and 19.3; Cs 5.8 and 20.6.", "The thermal expansion is left out, since in the learned potential PET-OMAD, which relaxes the structure in place of DFT, some modes change so steeply with strain that the approximation fails by 300 K, as it does near a soft mode or in a very anharmonic crystal. Taken at face value it gives a mean linear coefficient of 76.2 × 10⁻⁶/K.", "Without the expansion there are no totals. At a fixed lattice, the gap changes by −0.845 meV/K near 300 K.", "The phonons were calculated in one supercell, of 72 atoms and with one wave vector for its electrons, and interpolated to a mesh of 12×12×12, with a correction for longer polar waves. Halving that mesh moves the shifts at 0 and 300 K by 28 and 9 meV, and the slope by 0.15 meV/K, so they are rough. Another valley lies close to the valence edge, and may shift differently. The sum's broadening, of 20 meV, makes the polar phonons' part of the slope a tenth or two too steep. I and Cs move so far that anharmonicity, which is left out, probably matters at 300 K. Spin–orbit coupling is left out, which with Te and I can change an edge and its shift."]}, "run_times": {"this_calculation": ["Our DFT code, r²SCAN single point (9 atoms, 4×4×4 k-mesh): 9 s on 4 vCPUs (Intel Xeon).", "Our DFT code, r²SCAN DFPT permittivity and Born charges with their ground state (9 atoms, 4×4×4 k-mesh, 4×4×4 k-mesh for the density and further k-points of its own for the field's response): 16 s on 16 vCPUs (Intel Xeon).", "The learned potential PET-OMAD, relaxation, and quasi-harmonic phonons in supercells (9-atom unit cell): 28 s on 4 vCPUs (Intel Xeon).", "Our DFT code, r²SCAN+rVV10 single point with band energies, 2 runs (9 atoms, 3×3×3 k-mesh): 5 s (bands at 3 k-points) and 6 s (bands at 18 k-points) on 4 vCPUs (AMD EPYC)."]}}